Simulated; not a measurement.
{"formula": "Rb2LaNb2O7Cl", "space_group": "P4/mmm", "property": "Seebeck coefficient against doping and temperature", "of": {"carriers": "holes"}, "method": {"name": "Boltzmann equation at a constant relaxation time, on HSE06's bands with spin–orbit coupling", "program": "The DFT code and BoltzTraP2 26.3.1", "known_error": "In our only tests with gaps over 1 eV in r²SCAN, on three oxides and TiCoSb, whose gaps reach 2.2 eV, it fell short of all 14 measured coefficients, typically by a third. Our tests had bands that were fitted to HSE06's levels at fewer k-points. Our checks add no k-points between the lines that a note describes, so a value can occasionally be off by several times what they show, above all where many bands cross near an edge, as in a supercell."}, "notes": ["Each mass is that of one parabolic band with as many holes and the same conductivity or Seebeck coefficient.", "While one sign of carrier conducts, the coefficient depends on how the relaxation time changes with energy, and not on its length. The second set of values has scattering in proportion to the density of states, which in doped crystals missed measurements by more, nearly always falling short, and sometimes had the wrong sign.", "Doping only moves the Fermi level in the static crystal's bands, which is crude at 10²¹ per cm³. Phonon drag and polarons are left out, and whether the crystal can be so doped or so heated isn't calculated.", "The remaining notes are on the crystal's structure and ground state.", "The gap in r²SCAN is typically 20 to 30% too narrow, by our tests."], "caution": "Some of these results are doubtful; see the notes after them.", "structure": {"cell": {"a": 3.886, "c": 15.077}, "sites": [["Rb", "2g", 0, 0, 0.3669], ["La", "1a", 0, 0, 0], ["Nb", "2h", 0.5, 0.5, 0.1518], ["O", "1c", 0.5, 0.5, 0], ["O", "2h", 0.5, 0.5, 0.2694], ["O", "4i", 0, 0.5, 0.1233], ["Cl", "1d", 0.5, 0.5, 0.5]], "relaxed_in": "r²SCAN", "starting_structure": "a measured one from the Crystallography Open Database"}, "values": {"net_doping_per_cm3": [1e+18, 1e+19, 1e+20, 1e+21], "seebeck_coefficient_microvolt_per_K": {"300 K": [721, 522, 324, 128], "600 K": [771, 572, 374, 173], "900 K": [803, 604, 406, 207]}, "seebeck_coefficient_with_scattering_by_density_of_states_microvolt_per_K": {"300 K": [726, 528, 331, 148], "600 K": [775, 577, 378, 174], "900 K": [791, 592, 393, 189]}, "seebeck_coefficient_by_axis_microvolt_per_K": {"a": {"300 K": [721, 522, 324, 127], "600 K": [769, 570, 371, 170], "900 K": [795, 597, 398, 198]}, "c": {"300 K": [null, null, null, null], "600 K": [1233, 1035, 833, 604], "900 K": [1089, 891, 690, 471]}}, "conductivity_over_relaxation_time_1e18_per_ohm_m_s": {"300 K": [0.012, 0.12, 1.2, 11], "600 K": [0.011, 0.11, 1.1, 10], "900 K": [0.0097, 0.097, 0.97, 9.3]}, "conductivity_over_relaxation_time_by_axis_1e18_per_ohm_m_s": {"a": {"300 K": [0.018, 0.18, 1.7, 17], "600 K": [0.016, 0.16, 1.6, 15], "900 K": [0.014, 0.14, 1.4, 14]}, "c": {"300 K": [null, null, null, null], "600 K": [0.00014, 0.0014, 0.015, 0.22], "900 K": [0.00073, 0.0073, 0.075, 0.95]}}, "fermi_level_below_the_valence_band_top_eV": {"300 K": [-0.16, -0.1, -0.04, 0.04], "600 K": [-0.37, -0.25, -0.13, 0.01], "900 K": [-0.58, -0.4, -0.22, -0.03]}, "conductivity_mass_in_electron_masses": {"300 K": [2.4, 2.4, 2.4, 2.5], "600 K": [2.6, 2.6, 2.6, 2.7], "900 K": [2.9, 2.9, 2.9, 3.0]}, "seebeck_mass_in_electron_masses": {"300 K": [5.8, 5.8, 5.7, 4.9], "600 K": [4.3, 4.3, 4.2, 3.8], "900 K": [3.7, 3.7, 3.6, 3.4]}, "highest_power_factor_over_relaxation_time_1e10_W_per_m_K2_s": {"300 K": 20, "600 K": 31, "900 K": 40}, "doping_at_that_power_factor_per_cm3": {"300 K": 6e+20, "600 K": 9e+20, "900 K": 1e+21}, "seebeck_coefficient_at_that_power_factor_microvolt_per_K": {"300 K": 176, "600 K": 183, "900 K": 207}, "gap_of_these_bands_eV": 2.9}, "ground_state": {"method": "r²SCAN", "program": "dft", "energy_above_hull_meV_per_atom": 19, "magnetic_order": "none"}, "notes_on_the_results": {"notes": ["HSE06's levels were calculated at every k-point. A rough fit to them, from r²SCAN's bands, served only to choose the first of those k-points.", "The bands have a gap of 2.90 eV, against a gap of 2.06 eV in r²SCAN with spin–orbit coupling. HSE06 places f bands only roughly, so these results would be unreliable if the narrow f bands of La lay near a band edge, which this calculation doesn't tell.", "The sums count the calculated bands' states within 1.2 eV of the band edges, with BoltzTraP2's limit on the Fermi function's argument (fd._FD_XMAX) set to 60. For the second set, our script finds the mean squared velocity at each energy in bins of 0.005 meV, on up to eight randomly shifted k-meshes.", "BoltzTraP2 interpolated the bands from 549 k-points that symmetry leaves distinct, and misses further points near the edges by about 1 meV. The crystal's lattice planes lie up to 15.1 Å apart, so each k-point near a band edge was put on a line of 16 across the zone, at right angles to those planes. As a check, the sums were repeated with lines of half as many, and with a Fourier series that is smoother from one line to the next, each time with other random shifts. That changes the given tables of Seebeck coefficients and conductivities by 4% or less, with a coefficient's size taken as at least 86 μV/K and at most 500. Any that it changes by over 5%, or doesn't give, is null, as is an axis's coefficient wherever its conductivity is. So is any mass or power factor that rests on one, or itself changes by over 10%, or whose best doping isn't settled.", "The values without an axis are for grains of all orientations side by side. It can conduct under 5% as well along c as it does at best, so the coefficient there is of little use.", "The highest power factor is sought among the dopings of 10¹⁷ to 10²¹ per cm³ that give the coefficient the carriers' own sign, and leave the Fermi level within 0.5 eV of the gap. At 900 K it is still rising at one of those limits."]}, "run_times": {"this_property": ["r²SCAN+SOC single point with band energies, 5 runs (13 atoms, 36 k-points): from 14 s (bands at 30 k-points) to 31 s (bands at 124 k-points) on 16 vCPUs (AMD EPYC), summing to 89 s.", "r²SCAN+SOC single point with band energies (13 atoms, 36 k-points, bands at 6 k-points): 24 s on 4 vCPUs (AMD EPYC).", "Gaussian-process model of a hybrid's correction to the bands, 4 runs: 1 to 2 s each on 4 vCPUs (Intel Xeon), summing to 7 s.", "HSE06+SOC single point with band energies, 3 runs (13 atoms, 18 k-points, light settings): from 62 s to 87 s (both of those: bands at 14 k-points) on 16 vCPUs (AMD EPYC), summing to 3.9 min.", "HSE06+SOC single point with band energies, 5 runs (13 atoms, 18 k-points, light settings): from 9.3 min (bands at 132 k-points) to 22 min (bands at 109 k-points) on 16 vCPUs (Intel Xeon), summing to 67 min.", "BoltzTraP2, band interpolation and Boltzmann transport, 3 runs (13 atoms, 10 bands): from 15 s (301 irreducible k-points) to 35 s (549 irreducible k-points) on 4 vCPUs, summing to 73 s.", "Together these used 19 vCPU-hours."]}}